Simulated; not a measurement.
{"formula": "BaHAsO4·H2O", "space_group": "Pbca", "property": "effective masses", "method": {"name": "r²SCAN without spin–orbit coupling or phonons, as the bare bands' conductivity masses, averaged over each edge's carriers at 300 K", "program": "The DFT code and BoltzTraP2 26.3.1", "known_error": "We have no test on bands as narrow as its holes', whose masses depend strongly on the functional, and whose real carriers often hop as small polarons, while in our tests the electrons' masses of 12 semiconductors were 8% off HSE06's."}, "notes": ["A carrier's mass is the harmonic mean over directions.", "The distance to the next band is the least at one k-point, among the states within 0.1 eV of the edge.", "Values are capped at 50 mₑ. A heavier mass is only rough, and the interpolation's noise can make it far too light.", "Coordinates of k are in the reciprocal axes of the conventional cell.", "The remaining notes are on the crystal's structure and ground state.", "The gap in r²SCAN is typically 20 to 30% too narrow, by our tests."], "structure": {"cell": {"a": 7.812, "b": 8.729, "c": 14.625}, "sites": [["Ba", "8c", 0.1382, 0.1847, 0.0826], ["H", "8c", 0.0472, 0.6745, 0.6329], ["H", "8c", 0.0951, 0.5992, 0.7277], ["H", "8c", 0.2254, 0.7452, 0.8081], ["As", "8c", 0.1512, 0.0602, 0.3866], ["O", "8c", 0.009, 0.6616, 0.0666], ["O", "8c", 0.0911, 0.6107, 0.8452], ["O", "8c", 0.1197, 0.5964, 0.6617], ["O", "8c", 0.1831, 0.5566, 0.4588], ["O", "8c", 0.2133, 0.161, 0.2872]], "relaxed_in": "r²SCAN", "starting_structure": "a calculated one from the Materials Project"}, "values": {"electron_mass_mₑ": 0.51, "electron_masses_by_direction_mₑ": {"along b": 0.5, "along c": 0.51, "along a": 0.51}, "electron_density_of_states_mass_mₑ": 0.5, "effective_density_of_conduction_states_at_300_K_per_cm3": 8.9e+18, "conduction_bottom_at": "Γ", "distance_to_the_next_conduction_band_eV": 0.54, "hole_mass_mₑ": 14, "hole_masses_by_direction_mₑ": {"along a": 5.8, "along b": 22, "along c": "over 50"}, "hole_density_of_states_mass_mₑ": 18, "effective_density_of_valence_states_at_300_K_per_cm3": 1.9e+21, "valence_top_at": "near k = (0, 0.29, 0.44)", "distance_to_the_next_valence_band_eV": 0.0}, "ground_state": {"method": "r²SCAN", "program": "dft", "energy_above_hull_meV_per_atom": 0, "magnetic_order": "none"}, "notes_on_the_results": {"notes": ["The valence band comes within 0.02 eV of its top at Γ too.", "Holes, whose edge lies at a point near k = (0, 0.29, 0.44): 5.80 mₑ along a, 22.5 along b and 650 along c, with a harmonic mean of 13.7. Their band comes within 0.02 eV of that edge at Γ, where the gap counts as direct. Their density-of-states mass, with all bands and valleys, is 17.8 mₑ. Two bands meet at the edge, to within 5 meV."]}, "run_times": {"this_property": ["r²SCAN single point with band energies, 7 runs (80 atoms, 12 k-points): from 10 s (bands at 1 k-point) to 3.8 min (bands at 320 k-points) on 16 vCPUs (AMD EPYC), summing to 9.1 min.", "BoltzTraP2, band interpolation and Boltzmann transport (80 atoms, 20 bands, 264 irreducible k-points): 13 s on 4 vCPUs (AMD EPYC).", "Together these used 2.4 vCPU-hours."]}}